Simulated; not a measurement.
{"formula": "FeGe2", "space_group": "P4_2/mnm", "property": "relaxed structure and formation energy", "method": {"name": "r²SCAN", "program": "dft", "known_error": "On magnetic metals in our tests, it missed measured formation enthalpies by 0.08 eV per atom and volumes by 2% on average. Its competing phases and elements may have used any of our builds. Put on one zero, their energies agreed within 0.13 meV per atom in nine of ten, but about one magnetic run in fifty ended in another state."}, "notes": ["A learned potential took the relaxation's first steps, and DFT finished it. No distortion of lower symmetry was looked for, except any that an order of spins or orbitals brings, so the crystal may be unstable against one.", "The hull is built from a list of measured and predicted phases of these elements, in the same method. Most of those were relaxed by a learned potential and then loosely by DFT, which in a few left the potential's cell as it was.", "In our tests the cohesive energies of 22 transition metals missed by 0.4 eV per atom on average, and a compound carries its elements' errors in proportion.", "The formation energy is relative to ferromagnetic bcc Fe and diamond Ge.", "r²SCAN puts the magnetic metals Cr, Fe and Co too low in energy beside many of their compounds, so one that has been made can seem unstable, most of all where that element is among its competing phases. In our tests, the formation energies of CoSb, Co₂P, Zr₂Co, HfCo₂, FeGe, FeSi and Cr₃Si lay about 0.1 to 0.2 eV per atom above measured ones, but those of Pt's alloys with Cr or Fe (CrPt₃, FePt, FePt₃ and Fe₃Pt) lay about as far below.", "r²SCAN can give a metal moments that are too large, or that the real one lacks, and can choose the wrong order."], "caution": "Some of these results are doubtful; see the notes after them.", "structure": {"cell": {"a": 5.808, "c": 2.951}, "sites": [["Fe", "2a", 0, 0, 0], ["Ge", "4f", 0.2805, 0.2805, 0]], "relaxed_in": "r²SCAN", "before_relaxation": {"source": "a calculated one from the Alexandria database", "space_group": "P4_2/mnm", "cell": {"a": 5.859, "c": 2.938}, "sites": [["Fe", "2a", 0, 0, 0], ["Ge", "4f", 0.2797, 0.2797, 0]]}}, "values": {"formation_energy_eV_per_atom": 0.168, "energy_above_hull_meV_per_atom": 202, "cohesive_energy_eV_per_atom": 3.97, "band_gap_eV": 0.0, "states_at_fermi_level_per_eV_per_atom": 0.015, "unenhanced_sommerfeld_coefficient_mJ_per_K2_per_mol_of_atoms": 0.03, "density_g_per_cm3": 6.71, "volume_Å3_per_atom": 16.6, "magnetic_order": "antiferromagnetic", "kind_of_order_is_decided_in_this_method": true, "net_moment_μB_per_formula_unit": 0.0, "dimensions_of_bonding": 3, "is_polar": false, "nearest_neighbours_Å": {"Fe–Ge": 2.3}, "neighbours": {"Fe": "6 Ge (2 at 2.30 and 4 at 2.33 Å) [octahedron, angles 79 to 101°]", "Ge": "3 Fe (1 at 2.30 and 2 at 2.33 Å)"}, "shortest_distances_of_other_pairs_Å": {"Fe–Fe": 2.95, "Ge–Ge": 2.95}, "lowest_mixture_of_other_formulas": [{"formula": "Ge", "share_of_atoms": 0.556}, {"formula": "Fe3Ge", "space_group": "Pm-3m", "share_of_atoms": 0.444, "formation_energy_eV_per_atom": -0.075, "structure_is_from": "the Materials Project"}], "energy_above_that_mixture_meV_per_atom": 202}, "measured": ["Measured on FeGe2 (I4/mcm): band gap 0 eV (metallic, no gap).", "Measured on FeGe2 (tetragonal, I4/mcm): density 7.7 g/cm³."], "notes_on_the_results": {"notes": ["The states at the Fermi level are averaged over about 0.1 eV. The mesh of k-points doesn't resolve so few, so they and the Sommerfeld coefficient are only rough.", "Another structure of this formula, one from the Materials Project in space group I4/mcm, lies 72 meV per atom below the crystal. That structure has a formation energy of 0.096 eV per atom and 14.3 Å³ per atom, and is listed with 6 atoms in its primitive cell. On its own mesh of k-points, that structure's gap is zero in r²SCAN. The Materials Project or the COD lists a sample in that space group.", "Any gap is under 0.05 eV, as the valence and conduction bands touch or nearly do. They are at most 0.02 eV apart."]}, "run_times": {"relaxation_and_ground_state": ["The learned potential PET-OMat, first guess at the structure, which DFT may not use (6 atoms): 12 s on 4 vCPUs (AMD EPYC).", "r²SCAN single point, 14 runs: from 5 s (6 atoms, 108 k-points, light settings) to 46 s (12 atoms, 200 k-points, spin-polarised) on 4 vCPUs (Intel Xeon), summing to 3.5 min.", "r²SCAN relaxation, 2 runs (6 atoms, 180 k-points): 11 s (6 steps) and 12 s (5 steps) on 4 vCPUs (Intel Xeon).", "r²SCAN relaxation, 2 runs (12 atoms, 180 k-points, spin-polarised, 6 steps): 17 to 25 s each on 16 vCPUs (Intel Xeon).", "r²SCAN single point with band energies, 2 runs (12 atoms, 200 k-points, spin-polarised): 30 s (bands at 89 k-points) and 2.0 min (bands at 358 k-points) on 16 vCPUs (Intel Xeon).", "r²SCAN single point with band energies, 2 runs (12 atoms, 200 k-points, bands at 6 k-points, spin-polarised): 51 to 59 s each on 4 vCPUs (Intel Xeon).", "Together these used 74 vCPU-minutes."]}}